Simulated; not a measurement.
{"formula": "Ag2PbO2", "space_group": "C2/c", "property": "orbital make-up of the electronic states", "method": {"name": "r²SCAN, with Löwdin's projections of the states", "program": "our DFT code", "known_error": "In our tests on 61 crystals, our DFT code and VASP agreed within 0.05 eV on a centre and 1 point on a share nine times in ten, but another choice of orbitals often changes a share by 10 to 60% of itself, and typically moves a centre by 0.1 eV, or by 0.3 for an early metal's d and 0.7 for a metal's p."}, "notes": ["Our DFT code projects the states on free atoms' orbitals, made orthogonal by Löwdin's method, and our own script averages over energy, so counts and shares are approximate.", "A shell's centre is the mean energy of the middle 80% of its filled states, over all its element's atoms, and its marks are the means around their 10% and 90% points. Its count includes its share of the bonds, so a formally empty shell has one too.", "What a shell has below the lowest energy that is counted, as in the 2s bands of N, O and F, is left out, so its count can be short.", "Energies are from the valence-band top, and states are counted down to −12 eV, or −17 for Pb 6s. A shell may have gaps between its marks, so its centre is a mean and needn't be a level. Weight in a distant band can pull a mark far out, and the centre too.", "The shares of the highest filled and the lowest empty state are means over any states that are degenerate with them. Those within 0.3 eV can differ, since a flatter band nearby can outweigh that state.", "The rest of the states lies in shells that aren't named, such as most elements' outer s, or in no orbital, as between the atoms. Most metals' empty p shells aren't projected on, so their neighbours' counts and shares take in part of that weight.", "These states are calculated without spin–orbit coupling, which would split Pb 6p.", "The remaining notes are on the crystal's structure and ground state.", "r²SCAN puts Cu's and Ag's filled d levels too high, so such a compound's gap is typically 0.8 to 1.5 eV too narrow, and can close."], "caution": "The crystal's structure or ground state is in some doubt; see the notes after the results.", "values": {"filled_shells": {"Ag 4d": {"electrons_per_atom": 9.7, "centre_eV": -3.29, "lower_mark_eV": -4.8, "upper_mark_eV": -1.6}, "Pb 6s": {"electrons_per_atom": 1.7, "centre_eV": -6.32, "lower_mark_eV": -8.1, "upper_mark_eV": -1.2}, "Pb 6p": {"electrons_per_atom": 1.2, "centre_eV": -3.25, "lower_mark_eV": -5.4, "upper_mark_eV": -0.8}, "O 2p": {"electrons_per_atom": 5.0, "centre_eV": -3.25, "lower_mark_eV": -6.1, "upper_mark_eV": -0.9}}, "shares_within_0.3_eV_of_the_valence_band_top_percent": {"O 2p": 46, "Ag 4d": 35, "Pb 6s": 6, "Pb 6p": 4, "the rest": 9}, "shares_within_0.3_eV_of_the_conduction_band_bottom_percent": {"Pb 6p": 63, "O 2p": 8, "Ag 4d": 7, "Pb 6s": 1, "the rest": 22}, "shares_of_the_highest_filled_state_percent": {"O 2p": 51, "Ag 4d": 31, "Pb 6s": 7, "Pb 6p": 3, "the rest": 7}, "shares_of_the_lowest_empty_state_percent": {"Pb 6p": 72, "Ag 4d": 5, "O 2p": 2, "the rest": 22}}, "structure": {"cell": {"a": 9.174, "b": 8.901, "c": 6.084, "beta": 134.66}, "sites": [["Ag", "4a", 0, 0, 0], ["Ag", "4c", 0.25, 0.25, 0], ["Pb", "4e", 0, 0.3811, 0.25], ["O", "8f", 0.1915, 0.4451, 0.1209]], "relaxed_in": "r²SCAN", "starting_structure": "a measured one from the Crystallography Open Database"}, "ground_state": {"method": "r²SCAN", "program": "our DFT code", "energy_above_hull_meV_per_atom": 0, "magnetic_order": "none"}, "notes_on_the_results": {"notes": ["The remaining notes are on the crystal's structure and ground state.", "Its cell's a ends 6% longer than in the measured structure from which it began, which is beyond the usual error."]}, "run_times": {"this_property": ["Our DFT code, r²SCAN single point with density of states (10 atoms, 150 k-points, 1,452-point k-mesh for the density of states): 27 s on 16 vCPUs (AMD EPYC)."]}}